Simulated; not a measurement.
{"title": "Si₂H₆(g) → SiH₃* + SiH₃*, at two bonded surface atoms (bare Al and bare As) on AlAs(110)", "sort": "dissociative adsorption", "process": "epitaxy on AlAs from the vapour, or its doping, pretreatment or contamination", "equation": "Si₂H₆(g) → SiH₃* + SiH₃*", "surface": "AlAs(110): unreconstructed, and the face of cleavage rather than the usual one of growth. It is clean. The site is two bonded surface atoms (Al and As), which are bare. In the equation, * marks a group on the surface.", "molecules": ["disilane"], "series": [{"series": "dissociative adsorption, as the reaction changes (crystal: AlAs; face: (110); cover of the other sites: none; at two bonded surface atoms (bare Al and bare As))", "what_changes": "the reaction", "here": "Si₂H₆(g) → SiH₃* + SiH₃*"}, {"series": "dissociative adsorption, as the crystal changes (reaction: Si₂H₆(g) → SiH₃* + SiH₃*; face: (110); cover of the other sites: none; site: two bonded surface atoms)", "what_changes": "the crystal", "here": "AlAs, at two bonded surface atoms (bare Al and bare As)"}, {"series": "dissociative adsorption, as the face changes (reaction: Si₂H₆(g) → SiH₃* + SiH₃*; crystal: AlAs; cover of the other sites: none)", "what_changes": "the face", "here": "(110), at two bonded surface atoms (bare Al and bare As)"}], "method": {"slab": "The slab has 5 atomic layers, and was built at the bulk's r²SCAN+rVV10 lattice constants. Its lowest layer is held, as is the underside's ending of H. The top's reconstruction and cover were chosen, and weren't tested against others. For this record DFT relaxed all but the 24 held atoms of the slab's 72 (Al₃₀As₃₀H₁₂), in a periodic cell of 12.02 by 11.33 Å at 90° (1.36 nm²) that is 27.5 Å high. Any DFT that went into making the slab beforehand, as for its lattice constants, was done in our DFT code, another plane-wave PAW code.", "dft": "Plane-wave PAW DFT in VASP 6.6.1, with a cutoff of 500 eV, a 2×2 mesh of k-points shifted from Γ by 0.5 and 0.5 of a step, Gaussian smearing of 0.02 eV and a dipole correction. Each gas is one molecule in a box, at the same cutoff. The PAW datasets are VASP's Al, As_d, H_GW and Si, whose projectors are applied in real space on slabs. Structures were converged on r²SCAN+rVV10's own forces, to 0.03 eV/Å unless a doubt says otherwise, by our optimiser, in which a learned potential only chooses the next point. Each energy is then a single point from a fresh start, with its total moment held at a whole number. Where a closed shell on a slab had orbitals that polarise easily, or a narrow gap, a start with opposed moments was tried too, and a triplet if that won, if the gap was narrow or, in r²SCAN+rVV10, if one atom had filled and empty levels close together. A molecule with a small gap was tried at other total moments. Other methods began from r²SCAN+rVV10's moments, and on a slab kept an open shell's total. The lowest state is given, and that search can miss a lower one. The values in HSE06-D3(BJ), rev-vdW-DF2 and RPBE are such single points on r²SCAN+rVV10's structures, and not those methods' own minima or saddles. RPBE has no dispersion term, so can put a state that dispersion binds, as it does a large adsorbed molecule, far too high. Short launches in RPBE start each run, seed its spins, and print the charges of r²SCAN+rVV10's orbitals, which they then hold still. Their energies and forces, of which VASP can warn, aren't used.", "search": "Paths were searched with the potential PET-MAD (PET-MAD-S 1.6, learned from r²SCAN without spin), with D3(BJ) added. From 2 choices of reacting atoms it relaxed 102 poses with the bonds half made, tried to climb from 17 of them to saddles, and drove the bonds from 10 other starts, and found 20 paths, repeats included. The choices were of these sorts: SiH₃ goes to the Al atom and SiH₃ to the As atom; SiH₃ goes to the As atom and SiH₃ to the Al atom. 4 of the lowest paths were then tried in DFT. The record gives one that runs downhill from the gas if there is one, and otherwise the lowest, preferring those without side reactions. Each saddle has a negative curvature in DFT, and was followed down on both sides. A lower path, or another reaction altogether, may exist. Any barrier between the gas and the path's start wasn't searched for in DFT.", "zero_point_terms": "They are harmonic, from the vibrations of 14 atoms at and around the reacting bonds, with all the others held. Each is for r²SCAN+rVV10's own states, and needn't suit a method whose value is between others. DFT's are from central differences of 0.03 Å, which soften the turning of an X–H, so that a free H₂'s or HF's reads up to about 200i cm⁻¹. "}, "known_errors": ["This sort of step missed our check against measurements. Against 3 measured activation energies of hydrides' and HCl's sticking on Si(001) and Ge(001), with zero-point terms added and the lowest of our mechanisms for each, r²SCAN+rVV10 was off by 0.33 eV on average (98% of their mean size), and too low in each. On the same structures the error was 0.26 eV (77%) in HSE06-D3(BJ), 0.21 eV (62%) in rev-vdW-DF2, 0.19 eV (57%) in RPBE. An apparent activation energy of sticking is only a rough measure of the saddle's energy from the gas. These checks, and any counts of repeated searches, are from calculations in our DFT code, another code. On our DFT code's structures for 81 cases, VASP's barriers and energies differed from that code's by a mean 0.016 eV in r²SCAN+rVV10 (1.4% of their mean size), by 0.009 eV or less in HSE06-D3(BJ) and RPBE (under 1%), and by 0.031 eV in rev-vdW-DF2 (3%). In the 38 quickest of 64 cases that were repeated whole, r²SCAN+rVV10's values differed by a median 0.013 eV (1%). But three of those searches ended with another path or site, and had values up to fourfold, or 1.5 eV, apart.", "In 94 random steps of this kind, a second search with two to four times the tries found a path more than 0.1 eV lower, or one with no barrier, in 6, where barriers averaged 1.0 eV. Six slower ones hadn't ended, and neither search can find a mechanism that wasn't among its routes.", "In our DFT code, a finer k-mesh moved barriers and reaction energies by under 0.01 eV on average (under 1%), and by 0.17 eV at most.", "Energies are electronic ones, extrapolated to no smearing, with no zero-point, thermal or entropy terms and no spin–orbit coupling. They hold for this slab and coverage, and the slab's size wasn't varied for this case."], "reacting_bonds": {"site_and_mechanism": "SiH₃ goes to the Al atom and SiH₃ to the As atom", "bonds_to_form": ["Si73–Al8", "Si74–As4"], "bonds_to_break": ["Si73–Si74"]}, "outcome": "One saddle was found on the path.", "values": [{"quantity": "barrier", "definition": "The energy of the saddle less that of the adsorbed complex. The path itself starts 0.24 eV above the latter, and no barrier between those two was calculated.", "eV": {"r²SCAN+rVV10": 1.37, "HSE06-D3(BJ)": 1.35, "rev-vdW-DF2": 1.29, "RPBE": 1.18}, "agreement": "The slab's 3 methods with dispersion span 0.08 eV, or 6% of r²SCAN+rVV10's value.", "zero_point_term_to_add_eV": {"r²SCAN+rVV10": -0.04}}, {"quantity": "saddle's energy from the gas", "definition": "The energy of the saddle less that of the reactants apart. It's negative where the saddle lies below the gas's level.", "eV": {"r²SCAN+rVV10": 0.59, "HSE06-D3(BJ)": 0.35, "rev-vdW-DF2": 0.57, "RPBE": 1.28}, "agreement": "The slab's 3 methods with dispersion agree on the sign, and span 0.24 eV, or 41% of r²SCAN+rVV10's value. RPBE, without dispersion, has the same sign as r²SCAN+rVV10.", "zero_point_term_to_add_eV": {"r²SCAN+rVV10": -0.01}}, {"quantity": "reverse barrier", "definition": "The energy of the saddle less that of the path's end.", "eV": {"r²SCAN+rVV10": 1.57, "HSE06-D3(BJ)": 1.63, "rev-vdW-DF2": 1.5, "RPBE": 1.4}, "agreement": "The slab's 3 methods with dispersion span 0.13 eV, or 8% of r²SCAN+rVV10's value.", "zero_point_term_to_add_eV": {"r²SCAN+rVV10": -0.02}}, {"quantity": "largest rise", "definition": "Each method's own largest rise from one state to a later one, between the reactants and the products, among the states that it calculated. In r²SCAN+rVV10 it's from the adsorbed complex to the saddle.", "eV": {"r²SCAN+rVV10": 1.37, "HSE06-D3(BJ)": 1.35, "rev-vdW-DF2": 1.29, "RPBE": 1.28}, "agreement": "The slab's 3 methods with dispersion span 0.08 eV, or 6% of r²SCAN+rVV10's value.", "zero_point_term_to_add_eV": {"r²SCAN+rVV10": -0.04}}, {"quantity": "adsorption energy", "definition": "The energy of the adsorbed complex less that of the reactants apart. It's negative where the gas binds, before it reacts. Only places near the reacting sites were searched.", "eV": {"r²SCAN+rVV10": -0.78, "HSE06-D3(BJ)": -1.0, "rev-vdW-DF2": -0.72, "RPBE": 0.09}, "agreement": "The slab's 3 methods with dispersion agree on the sign, and span 0.28 eV, or 36% of r²SCAN+rVV10's value. RPBE, without dispersion, has the opposite sign to r²SCAN+rVV10.", "zero_point_term_to_add_eV": {"r²SCAN+rVV10": 0.04}}, {"quantity": "reaction energy", "definition": "The energy of the path's end less that of the reactants apart. It's negative where the step releases energy. The product is the minimum in which this path ends, and may not be the lowest.", "eV": {"r²SCAN+rVV10": -0.98, "HSE06-D3(BJ)": -1.27, "rev-vdW-DF2": -0.93, "RPBE": -0.12}, "agreement": "The slab's 3 methods with dispersion agree on the sign, and span 0.34 eV, or 35% of r²SCAN+rVV10's value. RPBE, without dispersion, has the same sign as r²SCAN+rVV10.", "zero_point_term_to_add_eV": {"r²SCAN+rVV10": 0.02}}], "rate_constants": {"about": "log₁₀ of rates in s⁻¹ over one saddle at one site, by harmonic transition-state theory. Each takes its method's energies, and r²SCAN+rVV10's quantum vibrations of the atoms that the zero-point terms cover, with those under 50 cm⁻¹ raised to that. The spread is that of the methods with dispersion. It isn't the whole error, since tunnelling, other paths, anharmonic motion and the other atoms' entropy are left out. None is given where a barrier is too low for the theory, or from a molecule that the method binds by under 3kT. They haven't been checked against measurements, and aren't rates of growth or etching.", "tables": [{"of": "From the gas over the saddle. It's for a free site and an ideal gas at 1 Torr, and holds while adsorbed molecules mostly desorb again. None is given where they would mostly fill the site.", "rates": [{"celsius": 400, "log10_per_second": {"r²SCAN+rVV10": -3.0, "HSE06-D3(BJ)": -1.3, "rev-vdW-DF2": -2.9, "RPBE": -8.2}, "spread_in_decades": 1.7}, {"celsius": 550, "log10_per_second": {"r²SCAN+rVV10": -2.1, "HSE06-D3(BJ)": -0.7, "rev-vdW-DF2": -2.0, "RPBE": -6.3}, "spread_in_decades": 1.4}, {"celsius": 700, "log10_per_second": {"r²SCAN+rVV10": -1.5, "HSE06-D3(BJ)": -0.2, "rev-vdW-DF2": -1.3, "RPBE": -5.0}, "spread_in_decades": 1.3}]}, {"of": "From the adsorbed complex over the saddle. The molecule can desorb instead, so this doesn't rank gases by how readily they react.", "rates": [{"celsius": 400, "log10_per_second": {"r²SCAN+rVV10": 2.6, "HSE06-D3(BJ)": 2.8, "rev-vdW-DF2": 3.3, "RPBE": null}, "spread_in_decades": 0.7}, {"celsius": 550, "log10_per_second": {"r²SCAN+rVV10": 4.5, "HSE06-D3(BJ)": 4.6, "rev-vdW-DF2": 5.0, "RPBE": null}, "spread_in_decades": 0.5}, {"celsius": 700, "log10_per_second": {"r²SCAN+rVV10": 5.7, "HSE06-D3(BJ)": 5.8, "rev-vdW-DF2": 6.2, "RPBE": null}, "spread_in_decades": 0.5}]}, {"of": "Backwards from the path's end over the saddle.", "rates": [{"celsius": 400, "log10_per_second": {"r²SCAN+rVV10": 0.2, "HSE06-D3(BJ)": -0.2, "rev-vdW-DF2": 0.8, "RPBE": 1.5}, "spread_in_decades": 1.0}, {"celsius": 550, "log10_per_second": {"r²SCAN+rVV10": 2.3, "HSE06-D3(BJ)": 2.0, "rev-vdW-DF2": 2.8, "RPBE": 3.4}, "spread_in_decades": 0.8}, {"celsius": 700, "log10_per_second": {"r²SCAN+rVV10": 3.8, "HSE06-D3(BJ)": 3.5, "rev-vdW-DF2": 4.2, "RPBE": 4.7}, "spread_in_decades": 0.7}]}]}, "notes": ["HSE06-D3(BJ)'s exact exchange is on VASP's coarser grid (PRECFOCK = Fast). "], "states": {"about": "All of these are r²SCAN+rVV10's, unless a key names another method. An atom's number is its place in the cell, and a bonded neighbour is any atom within about 1.3 times the sum of the covalent radii, which at a saddle can be a mere contact. Energies count from the surface before the step, with any arriving gas far away. An imaginary wavenumber is from DFT's curvature along a direction that the optimiser's model gave, so its size is roughly a lower limit. Stiff vibrations are the harmonic ones above 1300 cm⁻¹, of the atoms around the reacting bonds alone. A slab's gap and edges are those of the whole thin slab at its k-points, surface states and underside included, so they aren't the material's own. Those points omit Γ, so they can overstate even the slab's gap, and serve only to compare states. Where a molecule has no bound empty level, its LUMO is a state of its box. The dipole is the whole cell's, and is positive where its positive end is on top. Bader's charges are from VASP's smooth valence density, in basins that critic2 found, and in tests lay up to 0.23 e from those of our DFT code (about 6% of Si's, and 10% of H's). ", "in_order": [{"state": "the surface before the step", "is": "a minimum", "bonded_neighbours_Å": {"As4": "Al7 2.41, Al8 2.41, Al16 2.46", "Al8": "As5 2.41, As20 2.41, As4 2.41"}, "bader_charges_e": {"As4": -1.83, "Al8": 1.88}, "gap_eV": {"r²SCAN+rVV10": 1.85, "HSE06-D3(BJ)": 2.2}, "band_edges_from_the_vacuum_eV": {"r²SCAN+rVV10": {"highest_filled": -5.82, "lowest_empty": -3.97}, "HSE06-D3(BJ)": {"highest_filled": -6.0, "lowest_empty": -3.81}}, "dipole_e_Å": 0.06}, {"state": "the arriving gas", "is": "a molecule of Si₂H₆", "lengths_Å": {"Si73–Si74": 2.33}, "stiff_vibrations_per_cm": [2206, 2213, 2216, 2217, 2226, 2227], "bonded_neighbours_Å": {"Si73": "H78 1.48, H79 1.48, H80 1.48, Si74 2.33", "Si74": "H77 1.48, H75 1.48, H76 1.48, Si73 2.33"}, "bader_charges_e": {"Si73": 1.92, "Si74": 1.92}, "homo_lumo_gap_eV": {"r²SCAN+rVV10": 7.19, "HSE06-D3(BJ)": 7.48}}, {"state": "the adsorbed complex", "is": "a minimum off the path, the lowest that was found with the gas whole, which may lie at another site", "energy_eV": -0.78, "lengths_Å": {"Si73–Si74": 2.35, "H80–Al8": 1.99, "H75–Al9": 2.0}, "stiff_vibrations_per_cm": [2023, 2041, 2214, 2222, 2230, 2237], "bonded_neighbours_Å": {"Al8": "H80 1.99, As5 2.42, As20 2.42, As4 2.43", "Al9": "H75 2.00, As5 2.42, As21 2.42, As6 2.43", "Si73": "H79 1.48, H78 1.48, H80 1.51, Si74 2.35", "Si74": "H76 1.48, H77 1.48, H75 1.51, Si73 2.35", "H75": "Si74 1.51, Al9 2.00", "H80": "Si73 1.51, Al8 1.99"}, "bader_charges_e": {"Al8": 1.94, "Al9": 1.94, "Si73": 1.9, "Si74": 1.9, "H75": -0.73, "H80": -0.73, "sum over the atoms from the gas": -0.12}, "gap_eV": {"r²SCAN+rVV10": 1.93, "HSE06-D3(BJ)": 2.28}, "dipole_e_Å": 0.43, "other_bonds_since_the_reactants": "Al8–H80 and Al9–H75 formed"}, {"state": "the path's start", "is": "a minimum", "energy_eV": -0.54, "lengths_Å": {"Si73–Al8": 3.17, "Si74–As4": 3.79, "Si73–Si74": 2.34}, "other_bonds_since_the_reactants": "Al8–H80 formed"}, {"state": "the saddle", "is": "a saddle", "energy_eV": 0.59, "lengths_Å": {"Si73–Al8": 2.72, "Si74–As4": 2.52, "Si73–Si74": 2.58}, "angles_deg": {"Si74–Si73–Al8": 88, "Si73–Si74–As4": 78}, "imaginary_wavenumber_per_cm": 232, "stiff_vibrations_per_cm": [1618, 1977, 2059, 2150, 2172, 2176], "bonded_neighbours_Å": {"As4": "Al7 2.40, Al16 2.45, Al8 2.46, Si74 2.52", "Al8": "H80 1.78, As5 2.42, As20 2.43, As4 2.46, Si73 2.72", "Si73": "H79 1.49, H78 1.49, H80 1.61, Si74 2.58, Al8 2.72", "Si74": "H75 1.49, H76 1.51, H77 1.51, As4 2.52, Si73 2.58"}, "bader_charges_e": {"As4": -1.8, "Al8": 2.02, "Si73": 1.51, "Si74": 2.2, "sum over the atoms from the gas": -0.25}, "gap_eV": {"r²SCAN+rVV10": 1.45, "HSE06-D3(BJ)": 1.84}, "dipole_e_Å": 0.0, "other_bonds_since_the_reactants": "Al8–H80 formed"}, {"state": "the path's end", "is": "a minimum", "energy_eV": -0.98, "lengths_Å": {"Si73–Al8": 2.46, "Si74–As4": 2.34, "Si73–Si74": 4.52}, "stiff_vibrations_per_cm": [2159, 2164, 2167, 2190, 2203, 2240], "bonded_neighbours_Å": {"As4": "Si74 2.34, Al7 2.43, Al16 2.46, Al8 2.56", "Al8": "Si73 2.46, As5 2.46, As20 2.47, As4 2.56", "Si73": "H80 1.49, H79 1.49, H78 1.49, Al8 2.46", "Si74": "H76 1.48, H75 1.49, H77 1.49, As4 2.34"}, "bader_charges_e": {"As4": -1.79, "Al8": 1.92, "Si73": 1.34, "Si74": 2.33, "sum over the atoms from the gas": -0.16}, "gap_eV": {"r²SCAN+rVV10": 1.93, "HSE06-D3(BJ)": 2.29}, "dipole_e_Å": 0.03}]}, "structures": {"about": "Positions in Å of the reacting groups and the atoms that hold them, with the vacuum along +z. The slab is periodic in its plane, so two bonded atoms may be printed a cell apart. The minima and saddles are r²SCAN+rVV10's.", "the path's start": "As4 2.00 4.01 15.49; As5 6.01 4.00 15.49; Al7 -0.01 5.17 14.84; Al8 4.01 5.27 14.96; Al16 2.00 2.78 13.37; As20 4.00 7.01 13.27; Si73 4.38 6.51 17.86; Si74 3.42 4.67 18.93; H75 3.84 3.39 18.33; H76 3.91 4.74 20.34; H77 1.95 4.80 18.93; H78 3.84 7.79 18.38; H79 5.86 6.51 17.88; H80 3.99 6.58 16.38", "the saddle": "As4 2.00 4.17 15.22; As5 6.05 3.97 15.52; Al7 -0.12 5.22 14.80; Al8 4.13 5.41 15.13; Al16 1.98 2.72 13.25; As20 4.02 7.02 13.31; Si73 3.49 5.43 17.77; Si74 2.47 3.09 17.45; H75 3.74 2.33 17.28; H76 2.14 3.32 18.90; H77 1.39 2.06 17.16; H78 2.36 6.33 18.11; H79 4.59 5.71 18.75; H80 4.04 6.40 16.60", "the path's end": "As4 2.02 4.21 15.16; As5 5.99 3.98 15.53; Al7 -0.16 5.22 14.82; Al8 4.15 5.61 15.39; Al16 2.01 2.70 13.20; As20 4.01 6.98 13.33; Si73 3.66 6.70 17.53; Si74 1.82 2.63 16.87; H75 3.05 1.79 16.86; H76 1.67 3.30 18.18; H77 0.65 1.75 16.62; H78 2.18 6.76 17.72; H79 4.20 5.86 18.64; H80 4.18 8.08 17.74"}, "run_times": ["relaxations with the learned potential PET-MAD and D3(BJ) (72 atoms): 24 s on 8 vCPUs (AMD EPYC).", "search for the step's paths with the learned potential PET-MAD and D3(BJ) (80 atoms): 2,000 s on 16 vCPUs (Intel Xeon).", "r²SCAN+rVV10 relaxation in VASP, with the learned potential PET-MAD choosing the steps, 4 runs (72 to 80 atoms): 433 to 697 s each on 32 vCPUs (AMD EPYC, Intel Xeon).", "r²SCAN+rVV10 single point in VASP, after a rough start in RPBE, 7 runs (72 to 80 atoms): 306 to 1,313 s each on 32 vCPUs (AMD EPYC, Intel Xeon).", "r²SCAN+rVV10 relaxation of a molecule in VASP, with the learned potential PET-MAD choosing the steps (8 atoms): 123 s on 8 vCPUs (AMD EPYC).", "r²SCAN+rVV10 single point of a molecule in VASP, after a rough start in RPBE (8 atoms): 136 s on 8 vCPUs (AMD EPYC).", "r²SCAN+rVV10 search for saddles and their ends in VASP, with the learned potential PET-MAD choosing the steps (80 atoms): 13,077 s on 32 vCPUs (AMD EPYC).", "rev-vdW-DF2 single point of a molecule in VASP, after a rough start in RPBE (8 atoms): 43 s on 8 vCPUs (AMD EPYC).", "RPBE single point of a molecule in VASP, after a rough start in RPBE (8 atoms): 23 s on 8 vCPUs (AMD EPYC).", "HSE06-D3(BJ) single point of a molecule in VASP, after a rough start in RPBE (8 atoms): 31 s on 8 vCPUs (AMD EPYC).", "rev-vdW-DF2 single point in VASP, after a rough start in RPBE, 4 runs (72 to 80 atoms): 714 to 951 s each on 32 vCPUs (AMD EPYC, Intel Xeon).", "RPBE single point in VASP, after a rough start in RPBE, 4 runs (72 to 80 atoms): 485 to 1,699 s each on 32 vCPUs (AMD EPYC).", "HSE06-D3(BJ) single point in VASP, after a rough start in RPBE, 4 runs (72 to 80 atoms): 3,491 to 7,943 s each on 32 vCPUs (AMD EPYC).", "r²SCAN+rVV10 force constants by finite differences in VASP, 4 runs (72 to 80 atoms): 4,753 to 18,166 s each on 32 vCPUs (AMD EPYC, Intel Xeon).", "r²SCAN+rVV10 force constants by finite differences in VASP (8 atoms): 1,720 s on 8 vCPUs (AMD EPYC)."]}